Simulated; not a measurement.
{"formula": "MgNiAl", "space_group": "Imma", "property": "electric field gradients and quadrupole couplings", "method": {"name": "r²SCAN", "program": "our DFT code", "known_error": "In our tests on 74 crystals, 83 quadrupole couplings of various elements lay typically 10% from the measured ones, and within 25% four times in five, though small ones can be far off."}, "notes": ["The gradients are for atoms at rest. Vzz is the tensor's principal value of largest size. A coupling is the size of eQVzz/h, for the isotope's tabulated quadrupole moment Q (Stone, IAEA, INDC(NDS)-0833, 2021).", "The gradient at Ni is less sure than the known error says. In our repeats of gradients over 0.3 × 10²¹ V/m² that passed our other checks, our DFT code's and VASP's sizes differed by over a quarter at 17 of 48 sites of Ni and 12 of 44 of Ir, against 4% of all others."], "caution": "Some of these results are doubtful; see the notes after them.", "structure": {"cell": {"a": 5.089, "b": 5.124, "c": 6.738}, "sites": [["Mg", "4e", 0, 0.25, 0.6115], ["Ni", "4c", 0.25, 0.25, 0.25], ["Al", "4a", 0, 0, 0]], "relaxed_in": "r²SCAN", "starting_structure": "a calculated one from the Alexandria database"}, "values": {"sites": {"Mg": {"Vzz_1e21_V_per_m2": -0.56, "asymmetry": 0.19, "isotope": "25Mg", "quadrupole_coupling_size_MHz": 2.67, "highest_NQR_line_MHz": 0.797}, "Ni": {"Vzz_1e21_V_per_m2": -3.65, "asymmetry": 0.26, "isotope": "61Ni", "quadrupole_coupling_size_MHz": 14.3, "highest_NQR_line_MHz": 7.23}, "Al": {"Vzz_1e21_V_per_m2": -2.71, "asymmetry": 0.43, "Vzz_axis": "at 32° to its shortest bond (to Ni)", "isotope": "27Al", "quadrupole_coupling_size_MHz": 9.62, "highest_NQR_line_MHz": 2.79}}}, "ground_state": {"method": "r²SCAN", "program": "our DFT code", "energy_above_hull_meV_per_atom": 75, "magnetic_order": "none"}, "notes_on_the_results": {"notes": ["By Löwdin's projections, Al's p orbital along the axis of Vzz holds 0.98 electrons, and the two across it 1.01 each on average. These counts move charge from anions to cations, so they compare only between sites with like neighbours, and to about 0.03 electron. In our tests an imbalance of under 0.2 electron followed the gradient poorly.", "At Mg and Ni, a coarser mesh of k-points may change the gradient by up to a quarter, or by 0.04 × 10²¹ V/m² where it is small."]}, "run_times": {"this_property": ["Our DFT code, r²SCAN single point with electric field gradients (6 atoms, 17×17×17 k-mesh): 16 s on 16 vCPUs (Intel Xeon).", "Our DFT code, r²SCAN single point with electric field gradients (6 atoms, 13×13×13 k-mesh): 26 s on 4 vCPUs (Intel Xeon).", "Our DFT code, r²SCAN single point (6 atoms, 10×10×10 k-mesh): 20 s on 4 vCPUs (Intel Xeon).", "Together these used 7.3 vCPU-minutes."]}}